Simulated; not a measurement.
{"formula": "ZrS3", "space_group": "Cmcm", "property": "surface energy and band edges", "of": {"face": "(1 3 0)", "termination": "S, with S at 0.42 Å and ZrS at 1.60 Å beneath it as cut"}, "method": {"name": "r²SCAN+rVV10 on a slab, with HSE06 for the band edges that are marked so", "program": "dft", "known_error": "In our tests on ten faces, ionisation energies were on average 0.4 eV off in HSE06 and 0.8 in r²SCAN, and up to 1.1 and 1.7 too low (MgO), and seven faces' affinities 0.3 and 0.4 eV off on average, and up to 0.9 and 1.2; the surface energy is untested."}, "notes": ["Layers, chains or molecules can stay where the learned potential left them, with forces under the limit, so the outer atoms' moves are unsure.", "The cut breaks 4.6 Zr–S (2.72 Å) bonds per nm², for the two new faces together.", "The slab is bare and stoichiometric. A learned potential (PET-OMat) chose its cut and starting positions, from which r²SCAN+rVV10 relaxed it, with its middle held. A reconstruction may have been missed.", "The remaining notes are on the crystal's structure and ground state.", "The gap in r²SCAN+rVV10 is typically 20 to 30% too narrow, by our tests."], "caution": "The crystal's structure or ground state is in some doubt; see the notes after the results.", "values": {"surface_energy_J_per_m2": 0.38, "ionisation_energy_eV": 5.94, "electron_affinity_eV": 4.69, "ionisation_energy_hse06_eV": 6.29, "electron_affinity_hse06_eV": 4.47, "gap_at_face_eV": 1.26, "tensile_surface_stress_averaged_over_directions_N_per_m": 0.4, "outer_atoms_move_out_from_slab_middle_A": {"S": 0.03}}, "structure": {"cell": {"a": 5.144, "b": 18.237, "c": 3.637}, "sites": [["Zr", "4c", 0, 0.1742, 0.25], ["S", "4c", 0, 0.7233, 0.25], ["S", "8g", 0.2015, 0.9118, 0.25]], "relaxed_in": "r²SCAN+rVV10", "starting_structure": "a calculated one from the Alexandria database", "slab": {"atoms": 40, "thickness_A": 19.6, "surface_cell": {"a": 3.64, "b": 11.94, "gamma": 90.0}}}, "ground_state": {"method": "r²SCAN+rVV10", "program": "dft", "energy_above_hull_meV_per_atom": 7, "magnetic_order": "none"}, "notes_on_the_results": {"notes": ["Another cut of this face gives 0.41 J/m².", "The remaining notes are on the crystal's structure and ground state.", "The crystal lies 7 meV per atom above another structure of this formula, one from the Materials Project in space group P2_1/m."]}, "run_times": {"this_property": ["The learned potential PET-OMat, first guess at the structure, which DFT may not use (8 atoms): 8 s on 4 vCPUs (Intel Xeon).", "The learned potential PET-OMat, screening and relaxations of candidate slabs, 3 runs (at most 128 atoms): from 41 s (1 face) to 2.5 min (13 faces) on 16 vCPUs, summing to 4.9 min.", "r²SCAN+rVV10 relaxation in a fixed cell, 10 runs (cell with vacuum): from 7 s (16 atoms, 20 k-points, 4 steps) to 51 s (64 atoms, 5 k-points, 6 steps) on 16 vCPUs, summing to 3.8 min.", "r²SCAN+rVV10 single point, 8 runs: from 5 s (8 atoms, 66 k-points) to 34 s (24 atoms, 8 k-points, cell with vacuum) on 4 vCPUs (Intel Xeon), summing to 2.1 min.", "r²SCAN+rVV10 single point, 10 runs (cell with vacuum): from 6 s (24 atoms, 12 k-points) to 44 s (64 atoms, 6 k-points) on 16 vCPUs, summing to 2.8 min.", "r²SCAN+rVV10 single point with band energies, 5 runs (cell with vacuum): from 16 s (24 atoms, 24 k-points, bands at 33 k-points) to 58 s (64 atoms, 6 k-points, bands at 15 k-points) on 16 vCPUs (Intel Xeon), summing to 3.5 min.", "r²SCAN+rVV10 single point with band energies, 2 runs (8 atoms, bands at 1 k-point): 5 s (48 k-points) and 6 s (96 k-points) on 4 vCPUs (Intel Xeon).", "HSE06 single point with band energies (8 atoms, 96 k-points, bands at 1 k-point): 18 s on 16 vCPUs (AMD EPYC).", "HSE06 single point, 5 runs (cell with vacuum): from 25 s (16 atoms, 12 k-points) to 1.7 min (40 atoms, 4 k-points) on 16 vCPUs, summing to 4.7 min.", "Together these used 5.5 vCPU-hours.", "These runs were for 5 cuts of its faces together."]}}